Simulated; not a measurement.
{"formula": "GaSb", "space_group": "F-43m", "property": "the cohesive energy, and the share of it that comes from correlation", "method": {"name": "AFQMC on cohesion, starting from the crystal as relaxed in r²SCAN+rVV10", "program": "Our DFT code; VASP 6.6.1", "as_run": ["Our DFT code calculated the energy by auxiliary-field quantum Monte Carlo (AFQMC) for the structure that r²SCAN+rVV10 relaxed, in a supercell of 8 atoms at one k-point, with a basis made from PBEsol's orbitals. VASP carried it to the infinite crystal by the random-phase approximation (RPA) on Hartree–Fock orbitals."], "by_quantity": ["cohesive energy: AFQMC"], "in_general": "Auxiliary-field quantum Monte Carlo (AFQMC), without a constraint, in a supercell of up to 168 electrons, carried to the infinite crystal by Hartree–Fock and the random-phase approximation (RPA). It leaves out vibrations and spin–orbit coupling. Our DFT code does the random walk, with harder atomic datasets than a ground state's, at their own cutoff. VASP gives Hartree–Fock and the RPA. Our own scripts choose the supercells, extrapolate in the basis and the k-mesh, and add the parts.", "caveats": ["The error is judged from tests against measurements, the walk's noise and the supercell's shape."]}, "notes": ["Our DFT code calculated the energy by auxiliary-field quantum Monte Carlo (AFQMC) for the structure that r²SCAN+rVV10 relaxed, in a supercell of 8 atoms at one k-point, with a basis made from PBEsol's orbitals. VASP carried it to the infinite crystal by the random-phase approximation (RPA) on Hartree–Fock orbitals.", "All of these leave out spin–orbit coupling, which lowers a free atom of Ga. That would make a measured cohesive energy lower by up to 0.04 eV per atom, which the error doesn't include.", "The error is judged from tests against measurements, the walk's noise and the supercell's shape. Much of it cancels between two forms of one formula, whose corrections have differed by about 0.02 eV per atom in our runs. The walk had 234 orbitals, and was carried to a complete basis by walking with more for each electron in a cell of 2 atoms."], "caution": "Some of these results are doubtful; see the notes after them.", "structure": {"cell": {"a": 6.104}, "sites": [["Ga", "4a", 0, 0, 0], ["Sb", "4c", 0.25, 0.25, 0.25]], "relaxed_in": "r²SCAN+rVV10", "starting_structure": "a calculated one from the Materials Project"}, "values": {"cohesive_energy_by_AFQMC_in_eV_per_atom": 3.11, "correction_by_AFQMC_to_the_cohesive_energy_in_eV_per_atom": -0.01, "share_of_the_cohesive_energy_that_comes_from_correlation_in_%": 55}, "notes_on_the_results": {"notes": ["Cohesive energy by AFQMC: 3.11 ± 0.12 eV per atom, from free atoms that are calculated in the same way, without zero-point motion.", "r²SCAN+rVV10 itself gives 3.12 eV per atom, so the correction by AFQMC is −0.01 ± 0.12.", "That correction is no more than its error, so it doesn't settle whether the two methods disagree.", "On the same structure, Hartree–Fock gives 1.41 eV per atom, and with the RPA's correlation on its orbitals it gives 2.70. The walk adds 0.41 to that, since the RPA overstates the free atoms' correlation more than the crystal's. So correlation gives 55 ± 2% of the cohesive energy."], "on_the_method": {"uncertainty_of_the_calculation": {"cohesive energy": "0.12 eV per atom"}}}, "run_times": {"this_calculation": ["Our DFT code, PBEsol ground state (2 atoms, 4×4×4 k-mesh): 3 s on 4 vCPUs (Intel Xeon).", "Our DFT code, free-projection AFQMC energy with its PBEsol orbitals (8 atoms, 1 k-point, 72 correlated electrons, 234 orbitals, statistical error of 0.8 meV per atom): 15 min on 32 vCPUs (Intel Xeon).", "Our DFT code, free-projection AFQMC energy with its PBEsol orbitals, 3 runs (2 atoms, 1 k-point, 18 correlated electrons): from 23 s (59 orbitals, statistical error of 1.4 meV per atom) to 5.3 min (207 orbitals, statistical error of 1.6 meV per atom) on 16 vCPUs (Intel Xeon), summing to 6.9 min."]}}